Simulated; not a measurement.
{"material": "amorphous SiO₂/largely crystalline HfO₂ with an oxide layer of 50% Ce and 50% Po", "family": "dipole layers between amorphous silica and largely crystalline hafnia", "design": {"dopant": "Ce", "codopant": "Po", "share": 50}, "added_cations_1e14_per_cm2": {"Ce": 3.63, "Po": 3.63}, "method": "Learned potentials made this structure. NEP89 quenched the two films, and PET-MAD relaxed them, and then, with every mass set to 25 u, melted the middle of the stack at 5000 K, held it at 3200 K for 4.5 ps, cooled it to 1400 K in 9 ps and then to 100 K, and relaxed it. r²SCAN at 500 eV (PAW, Γ point, dipole correction) then relaxed it for up to 12 steps, towards 0.12 eV/Å. Atoms tagged 0 stayed where the potentials put them, and those tagged 2 moved as one body. The undoped stacks' and crystalline oxides' values were calculated beforehand in the DFT code, with the same PAW files. A threshold shift is the vacuum step of a blank, which is the same stack with a layer of HfO₂, less this stack's.", "check_against_measurements": "This method missed its check: for six elements, differences between mean shifts were 0.32 V off, where 0.25 was allowed and predicting no change gives 0.44. That supports a large change's direction, and not its size. The other quantities are unchecked. No measured shift was compared for Ce. No measured shift was compared for Po.", "limits": "There is no silicon channel, gate metal or fixed charge, and the layer was put at the interface by hand. The potentials have no explicit long-range electrostatics. PET-MAD's energies favour large dipoles more than r²SCAN's do, so it probably exaggerates differences between layers. The slab's free faces can set its gap. The melt's height is fixed by an assumed volume for each oxide, which the added thickness mostly repeats.", "note": "This is one small glass. Its step scatters from glass to glass by 0.6 to 1.2 V, depending on the layer, so only the mean of many is a prediction. A state's shares are as the DFT code divides it among the atoms, and another division would give other shares.", "zero_of_the_shifts": "The blank only adds HfO₂ to HfO₂, which should shift nothing, yet its vacuum step lies 0.26 ± 0.05 V from that of the stack with no layer, for an unknown cause. So the zero of these shifts is unsure by about that much, and those from the blank were mostly more negative than the measured ones.", "threshold_shift_of_all_cells_V": {"mean": -0.741, "standard_error": 0.06, "cells": 122, "mean_from_the_stack_with_no_layer": -0.474}, "r2SCAN": {"vacuum_step_hafnia_less_silica_eV": -1.212, "slab_gap_eV": 1.559, "highest_filled_state_shares": {"Si": 0.03, "O": 0.85, "Hf": 0.0, "Po": 0.08, "Ce": 0.03}, "lowest_empty_state_shares": {"Si": 0.0, "O": 0.04, "Hf": 0.0, "Po": 0.0, "Ce": 0.96}, "threshold_shift_V": -0.404, "largest_force_left_eV_per_angstrom": 0.119, "dopants": {"Ce": {"effective_coordination_number": 4.93, "oxygen_bond_angstrom": 2.223, "share_of_its_oxygens_on_Si": 0.52, "share_of_its_oxygens_on_Hf": 0.57}, "Po": {"effective_coordination_number": 4.13, "oxygen_bond_angstrom": 2.124, "share_of_its_oxygens_on_Si": 0.71, "share_of_its_oxygens_on_Hf": 0.29}}, "Si_O_Si_bridges": 34, "oxygens_on_one_Si": 28, "O_O_bonds": 0}, "structure_from_the_learned_potentials": {"cell_angstrom": [10.5, 10.5, 29.0], "elements": "Si O Si O O O O O O Si O O O O Si Si O Si O Si O O O O Si O Si Si O O Si O O Si Si Si O O O Si O Si O O O Si Si Si Si O O O O O O O O O O O Si Si O O Si O O Si O O O O Hf O O O O O O O O O O O Hf Hf Hf O Hf O O O O O Hf Hf O O Hf O Hf O O O Hf O O O O Hf Hf O O Hf O O O O Hf Hf O O Hf Hf O O Hf O O Hf O O O Hf Hf O O O Hf O Hf O Hf O Po O O Po O Ce O O Ce O O O O Ce O O O O O O Po Ce O Po", "tags": "111010101100101011100001100001100000100110101101111001101110001000011100111121222112111212221112212122221211222122212111211211122111122112212222111111111111111111111111", "positions_angstrom": [[3.952, 8.712, 14.028], [6.725, 2.332, 15.726], [2.621, 8.819, 11.364], [9.895, 1.526, 5.964], [5.342, 4.211, 12.409], [2.95, 8.216, 5.242], [4.825, 7.774, 15.025], [3.954, 6.67, 8.667], [9.05, 0.604, 12.477], [1.529, 10.25, 14.927], [7.539, 0.433, 5.195], [5.524, 9.154, 5.167], [3.174, 8.914, 9.85], [8.316, 4.594, 7.607], [8.108, 2.964, 15.191], [4.426, 3.384, 8.49], [0.862, 5.038, 13.649], [7.214, 4.611, 8.785], [1.512, 7.672, 11.453], [0.412, 2.685, 6.507], [1.203, 8.597, 7.153], [1.874, 0.763, 8.131], [1.94, 2.366, 6.09], [7.179, 6.198, 9.194], [9.203, 0.446, 14.061], [10.326, 4.081, 5.942], [7.068, 9.426, 5.637], [8.041, 10.284, 8.237], [0.317, 2.795, 8.136], [5.648, 8.376, 9.846], [7.226, 9.809, 19.325], [9.375, 7.399, 7.187], [2.1, 6.208, 6.736], [9.219, 7.242, 5.57], [4.06, 9.236, 5.896], [2.875, 1.327, 6.941], [9.287, 1.93, 14.774], [3.12, 4.274, 8.161], [8.546, 5.795, 5.245], [5.06, 2.835, 11.616], [7.854, 3.877, 13.777], [1.636, 7.568, 5.963], [10.463, 1.045, 10.119], [5.764, 4.244, 8.136], [7.623, 3.697, 10.024], [1.733, 4.964, 15.035], [8.265, 1.59, 6.072], [4.343, 8.22, 8.918], [0.636, 6.904, 10.345], [4.692, 3.017, 10.058], [7.729, 10.072, 9.795], [0.289, 7.352, 5.037], [3.415, 0.221, 5.898], [9.972, 6.163, 11.131], [2.134, 10.282, 11.8], [9.588, 9.929, 7.901], [8.768, 6.24, 14.304], [3.806, 8.301, 12.411], [9.823, 3.258, 11.891], [7.849, 1.303, 7.651], [10.303, 8.498, 7.951], [2.657, 5.803, 8.211], [1.484, 6.014, 9.315], [7.112, 9.356, 7.269], [8.732, 4.411, 6.064], [4.313, 8.902, 7.448], [8.168, 8.371, 5.036], [1.051, 1.751, 9.15], [4.363, 0.047, 16.581], [10.308, 8.047, 9.506], [4.19, 2.051, 7.587], [7.878, 3.098, 5.571], [4.388, 9.975, 18.514], [5.673, 5.473, 18.185], [0.759, 5.944, 20.228], [5.604, 4.982, 15.767], [0.666, 4.374, 23.963], [3.891, 3.375, 20.241], [4.168, 4.374, 23.964], [0.667, 9.623, 23.964], [9.419, 1.965, 21.954], [4.502, 0.704, 20.21], [0.046, 10.048, 14.319], [7.668, 9.622, 23.963], [0.794, 10.043, 18.384], [5.869, 6.93, 19.604], [6.564, 3.801, 17.279], [4.169, 9.622, 23.964], [2.305, 7.296, 19.822], [5.918, 9.94, 22.144], [5.916, 1.967, 21.954], [9.419, 9.939, 22.143], [7.455, 3.036, 19.142], [8.344, 8.688, 19.16], [0.902, 4.934, 18.213], [2.417, 8.472, 23.534], [4.164, 7.182, 23.901], [0.612, 5.187, 16.225], [9.419, 3.223, 23.536], [7.474, 7.88, 16.384], [4.168, 5.808, 22.434], [7.67, 4.373, 23.964], [7.67, 7.181, 23.904], [4.169, 1.933, 23.911], [9.447, 7.179, 19.812], [2.417, 4.692, 22.145], [4.925, 7.963, 17.79], [2.868, 6.079, 15.298], [9.419, 4.687, 22.141], [5.918, 3.222, 23.537], [9.419, 8.472, 23.535], [6.574, 10.467, 17.999], [0.668, 7.181, 23.908], [4.169, 0.56, 22.438], [2.412, 7.218, 21.95], [2.519, 6.189, 18.119], [0.669, 1.932, 23.91], [2.612, 0.929, 18.492], [9.569, 5.06, 12.763], [4.337, 6.374, 16.645], [2.42, 1.97, 21.956], [6.281, 1.701, 11.83], [9.282, 1.984, 19.678], [2.418, 3.224, 23.538], [0.678, 0.859, 20.308], [0.511, 8.485, 19.795], [2.164, 2.377, 19.789], [5.919, 4.69, 22.146], [5.919, 7.216, 21.952], [5.509, 2.417, 19.875], [5.9, 8.982, 19.83], [0.282, 3.36, 19.517], [4.121, 6.411, 20.349], [7.669, 0.558, 22.436], [0.667, 5.809, 22.434], [1.485, 0.162, 16.478], [2.228, 3.396, 17.936], [7.668, 1.931, 23.906], [0.669, 0.56, 22.437], [7.991, 10.134, 14.722], [7.67, 5.807, 22.434], [9.421, 7.215, 21.952], [5.918, 8.473, 23.534], [2.419, 9.944, 22.147], [1.812, 1.763, 12.213], [2.723, 8.988, 18.887], [9.627, 6.046, 18.186], [8.652, 1.934, 10.877], [7.688, 0.557, 20.295], [6.38, 9.557, 15.893], [3.814, 2.049, 12.34], [7.639, 6.19, 20.304], [9.464, 7.12, 16.14], [2.456, 8.949, 14.589], [9.691, 0.791, 18.235], [7.641, 5.917, 12.004], [2.288, 1.034, 14.289], [7.735, 7.592, 10.53], [2.098, 2.404, 10.206], [4.986, 10.003, 13.795], [2.486, 3.53, 15.18], [5.064, 2.554, 17.886], [0.033, 8.556, 17.101], [7.037, 8.836, 12.22], [5.61, 10.11, 11.706], [3.148, 1.979, 16.458], [8.416, 4.017, 16.393], [6.461, 5.458, 13.669]]}, "structure_after_r2SCAN": {"cell_angstrom": [10.5, 10.5, 29.0], "elements": "Si O Si O O O O O O Si O O O O Si Si O Si O Si O O O O Si O Si Si O O Si O O Si Si Si O O O Si O Si O O O Si Si Si Si O O O O O O O O O O O Si Si O O Si O O Si O O O O Hf O O O O O O O O O O O Hf Hf Hf O Hf O O O O O Hf Hf O O Hf O Hf O O O Hf O O O O Hf Hf O O Hf O O O O Hf Hf O O Hf Hf O O Hf O O Hf O O O Hf Hf O O O Hf O Hf O Hf O Po O O Po O Ce O O Ce O O O O Ce O O O O O O Po Ce O Po", "tags": "111010101100101011100001100001100000100110101101111001101110001000011100111121222112111212221112212122221211222122212111211211122111122112212222111111111111111111111111", "positions_angstrom": [[3.799, 8.678, 13.931], [6.499, 2.229, 15.576], [2.472, 8.816, 11.302], [9.895, 1.526, 5.964], [5.25, 4.182, 12.366], [2.95, 8.216, 5.242], [4.641, 7.697, 14.898], [3.954, 6.67, 8.667], [8.718, 0.521, 12.409], [1.409, 10.194, 14.806], [7.539, 0.433, 5.195], [5.524, 9.154, 5.167], [3.042, 8.876, 9.793], [8.316, 4.594, 7.607], [7.893, 2.867, 15.068], [4.426, 3.384, 8.49], [0.591, 5.233, 13.488], [7.208, 4.635, 8.778], [1.376, 7.655, 11.457], [0.412, 2.685, 6.507], [1.203, 8.597, 7.153], [1.874, 0.763, 8.131], [1.94, 2.366, 6.09], [7.112, 6.241, 9.115], [9.045, 0.352, 13.969], [10.326, 4.081, 5.942], [7.068, 9.426, 5.637], [8.041, 10.284, 8.237], [0.317, 2.795, 8.136], [5.554, 8.456, 9.868], [6.911, 9.836, 19.17], [9.375, 7.399, 7.187], [2.1, 6.208, 6.736], [9.219, 7.242, 5.57], [4.06, 9.236, 5.896], [2.875, 1.327, 6.941], [9.083, 1.83, 14.686], [3.12, 4.274, 8.161], [8.546, 5.795, 5.245], [5.013, 2.8, 11.593], [7.662, 3.798, 13.67], [1.636, 7.568, 5.963], [10.366, 1.023, 10.055], [5.764, 4.244, 8.136], [7.632, 3.743, 10.027], [1.424, 4.934, 14.862], [8.265, 1.59, 6.072], [4.274, 8.232, 8.913], [0.562, 6.856, 10.319], [4.641, 2.98, 10.04], [7.689, 10.095, 9.783], [0.289, 7.352, 5.037], [3.415, 0.221, 5.898], [9.847, 6.086, 10.996], [2.021, 10.292, 11.72], [9.588, 9.929, 7.901], [8.433, 6.156, 14.187], [3.687, 8.299, 12.313], [9.736, 3.17, 11.91], [7.849, 1.303, 7.651], [10.303, 8.498, 7.951], [2.657, 5.803, 8.211], [1.48, 6.005, 9.318], [7.112, 9.356, 7.269], [8.732, 4.411, 6.064], [4.313, 8.902, 7.448], [8.168, 8.371, 5.036], [1.012, 1.729, 9.154], [4.093, 0.029, 16.429], [10.288, 8.044, 9.496], [4.19, 2.051, 7.587], [7.878, 3.098, 5.571], [4.061, 9.987, 18.358], [5.387, 5.457, 18.031], [0.414, 5.978, 20.046], [5.417, 4.947, 15.597], [0.325, 4.415, 23.788], [3.554, 3.422, 20.045], [3.826, 4.416, 23.788], [0.326, 9.665, 23.789], [9.078, 2.006, 21.779], [4.169, 0.754, 20.036], [-0.004, 10.097, 14.038], [7.326, 9.664, 23.788], [0.484, 10.078, 18.236], [5.537, 6.962, 19.452], [6.32, 3.761, 17.132], [3.828, 9.664, 23.789], [1.973, 7.319, 19.656], [5.577, 9.982, 21.969], [5.575, 2.008, 21.779], [9.078, 9.981, 21.968], [7.132, 3.055, 18.995], [8.03, 8.723, 18.977], [0.578, 4.968, 18.03], [2.076, 8.514, 23.36], [3.823, 7.224, 23.726], [0.317, 5.23, 16.043], [9.077, 3.264, 23.361], [7.117, 7.796, 16.277], [3.827, 5.849, 22.258], [7.329, 4.415, 23.789], [7.329, 7.223, 23.729], [3.828, 1.974, 23.736], [9.114, 7.202, 19.647], [2.076, 4.733, 21.97], [4.603, 7.959, 17.663], [2.688, 5.88, 15.199], [9.078, 4.728, 21.966], [5.577, 3.264, 23.362], [9.078, 8.513, 23.36], [6.272, 10.493, 17.838], [0.327, 7.222, 23.733], [3.828, 0.602, 22.263], [2.071, 7.26, 21.775], [2.187, 6.214, 17.964], [0.328, 1.974, 23.735], [2.319, 0.971, 18.324], [9.328, 5.005, 12.617], [4.116, 6.344, 16.52], [2.078, 2.012, 21.781], [6.213, 1.645, 11.738], [8.973, 2.011, 19.51], [2.077, 3.266, 23.364], [0.355, 0.9, 20.125], [0.177, 8.515, 19.608], [1.84, 2.411, 19.618], [5.578, 4.732, 21.971], [5.578, 7.257, 21.777], [5.169, 2.458, 19.722], [5.581, 9.019, 19.674], [-0.043, 3.394, 19.327], [3.79, 6.437, 20.171], [7.328, 0.599, 22.262], [0.326, 5.851, 22.259], [1.242, 0.152, 16.328], [1.912, 3.427, 17.731], [7.327, 1.973, 23.731], [0.328, 0.601, 22.262], [8.005, 9.901, 14.74], [7.329, 5.848, 22.26], [9.08, 7.257, 21.777], [5.577, 8.514, 23.359], [2.078, 9.985, 21.972], [1.796, 1.769, 12.245], [2.399, 9.018, 18.74], [9.322, 6.117, 17.979], [8.579, 1.881, 10.825], [7.374, 0.583, 20.124], [6.176, 9.583, 15.79], [3.779, 1.999, 12.321], [7.312, 6.225, 20.126], [9.163, 7.208, 15.977], [2.296, 8.856, 14.504], [9.388, 0.833, 18.056], [7.477, 5.943, 11.877], [2.299, 0.908, 14.21], [7.668, 7.599, 10.501], [2.01, 2.39, 10.246], [4.833, 9.971, 13.728], [1.957, 3.402, 14.837], [4.765, 2.571, 17.7], [-0.243, 8.641, 16.918], [6.886, 8.8, 12.23], [5.51, 10.07, 11.662], [2.862, 1.999, 16.299], [8.187, 3.9, 16.29], [6.329, 5.461, 13.63]]}, "run_times": ["melt and quench of 2 cells with the learned potential PET-MAD, 64 runs (168 atoms): 2,161 to 6,933 s each on 4 vCPUs (AMD EPYC, Intel Xeon).", "r²SCAN relaxation, 127 runs (168 atoms): 713 to 6,654 s each on 16 vCPUs (AMD EPYC, Intel Xeon).", "HSE06 single point, 4 runs (168 atoms): 959 to 1,657 s each on 16 vCPUs (AMD EPYC, Intel Xeon).", "r²SCAN relaxation, with no result as it passed its time limit: 21,604 s on 16 vCPUs (Intel Xeon)."]}